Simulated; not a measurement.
{"material": "amorphous SiO₂/largely crystalline HfO₂ with an oxide layer of 50% Be and 50% Tm", "family": "dipole layers between amorphous silica and largely crystalline hafnia", "design": {"dopant": "Be", "codopant": "Tm", "share": 50}, "added_cations_1e14_per_cm2": {"Be": 3.63, "Tm": 3.63}, "method": "Learned potentials made this structure. NEP89 quenched the two films, and PET-MAD relaxed them, and then, with every mass set to 25 u, melted the middle of the stack at 5000 K, held it at 3200 K for 4.5 ps, cooled it to 1400 K in 9 ps and then to 100 K, and relaxed it. r²SCAN in our DFT code at 500 eV (PAW, Γ point, dipole correction) then relaxed it for up to 12 steps, towards 0.12 eV/Å. Atoms tagged 0 stayed where the potentials put them, and those tagged 2 moved as one body. The undoped stacks' and crystalline oxides' values were calculated beforehand in our DFT code, with the same PAW files. A threshold shift is the vacuum step of a blank, which is the same stack with a layer of HfO₂, less this stack's. The learned potential is poor for open 4f shells, so it melted Lu in place of Tm, and only the DFT relaxation tells the two apart. There Tm is trivalent, with its 4f electrons held in the core, so their levels are left out of the gap.", "check_against_measurements": "This method missed its check: for six elements, differences between mean shifts were 0.32 V off, where 0.25 was allowed and predicting no change gives 0.44. That supports a large change's direction, and not its size. The other quantities are unchecked. No measured shift was compared for Be. No measured shift was compared for Tm.", "limits": "There is no silicon channel, gate metal or fixed charge, and the layer was put at the interface by hand. The potentials have no explicit long-range electrostatics. PET-MAD's energies favour large dipoles more than r²SCAN's do, so it probably exaggerates differences between layers. The slab's free faces can set its gap. The melt's height is fixed by an assumed volume for each oxide, which the added thickness mostly repeats.", "note": "This is one small glass. Its step scatters from glass to glass by 0.6 to 1.2 V, depending on the layer, so only the mean of many is a prediction. A state's shares are as our DFT code divides it among the atoms, and another division would give other shares.", "caution": "Some of these results are doubtful; see the notes after them.", "zero_of_the_shifts": "The blank only adds HfO₂ to HfO₂, which should shift nothing, yet its vacuum step lies 0.26 ± 0.05 V from that of the stack with no layer, for an unknown cause. So the zero of these shifts is unsure by about that much, and those from the blank were mostly more negative than the measured ones. This layer's mean shift is negative from the blank and positive from the stack with no layer, so the calculation doesn't show which way it moves a threshold.", "threshold_shift_of_all_cells_V": {"mean": -0.06, "standard_error": 0.083, "cells": 127, "mean_from_the_stack_with_no_layer": 0.203}, "r2SCAN": {"vacuum_step_hafnia_less_silica_eV": -2.368, "slab_gap_eV": 4.031, "highest_filled_state_shares": {"O": 0.95, "Si": 0.03, "Hf": 0.0, "Tm": 0.02, "Be": 0.0}, "lowest_empty_state_shares": {"O": 0.39, "Si": 0.0, "Hf": 0.61, "Tm": 0.0, "Be": 0.0}, "threshold_shift_V": 0.75, "largest_force_left_eV_per_angstrom": 0.584, "dopants": {"Be": {"effective_coordination_number": 3.16, "oxygen_bond_angstrom": 1.552, "share_of_its_oxygens_on_Si": 0.5, "share_of_its_oxygens_on_Hf": 0.5}, "Tm": {"effective_coordination_number": 5.24, "oxygen_bond_angstrom": 2.234, "share_of_its_oxygens_on_Si": 0.65, "share_of_its_oxygens_on_Hf": 0.53}}, "Si_O_Si_bridges": 39, "oxygens_on_one_Si": 19, "O_O_bonds": 0}, "structure_from_the_learned_potentials": {"cell_angstrom": [10.5, 10.5, 28.0], "elements": "O O O O Si O Si O O O O O Si O O Si Si Si O Si Si O O O Si O Si O O Si O O O Si O O O O O Si Si O O Si O O O O O Si Si O O O O O O Si Si O Si O O O Si Si O O Si O O Si O O Hf Hf O O O O O O O O O Hf Hf O Hf O Hf Hf Hf Hf O O Hf O Hf O O O O O O O O Hf Hf O Hf Hf Hf O O O Hf O O O O O O Hf O Hf O O O O O O Hf Hf O O O Hf O O O O Hf Hf Tm Tm O O Be Be Tm O O O Be O O Be O Tm O O", "tags": "101100001101111010111001000011101101111100010001011101000000111001010010112112121122211212111222212212111212222211222221211211111212212111122212111111111111111111", "positions_angstrom": [[3.476, 8.394, 9.809], [8.443, 6.073, 7.761], [6.486, 4.924, 12.244], [5.687, 10.18, 12.004], [9.724, 2.888, 8.242], [2.887, 0.908, 7.947], [4.263, 3.494, 6.914], [10.034, 6.24, 5.751], [9.291, 0.772, 11.879], [8.495, 3.324, 11.854], [4.219, 4.968, 6.248], [0.946, 9.091, 10.055], [3.434, 1.834, 9.253], [5.167, 6.431, 10.4], [2.693, 7.883, 12.177], [7.697, 0.242, 5.772], [9.595, 7.005, 11.749], [8.454, 5.959, 6.128], [6.997, 1.618, 10.812], [2.202, 6.266, 11.983], [5.397, 6.097, 11.978], [3.634, 6.554, 8.109], [2.22, 6.694, 5.945], [10.043, 4.056, 14.794], [1.938, 1.7, 6.86], [7.77, 4.581, 5.537], [6.352, 8.117, 6.031], [4.83, 7.526, 5.887], [7.492, 4.516, 9.698], [5.962, 0.394, 10.593], [9.046, 6.492, 10.321], [3.028, 2.708, 6.158], [8.934, 8.88, 8.972], [8.744, 5.365, 9.178], [8.655, 2.882, 7.055], [9.281, 1.972, 9.535], [5.77, 7.465, 12.797], [1.78, 5.164, 13.187], [2.484, 2.117, 10.529], [8.572, 1.918, 10.988], [7.491, 9.409, 8.415], [9.236, 10.458, 5.328], [0.541, 7.594, 7.846], [10.27, 2.446, 15.581], [6.641, 9.567, 5.299], [3.904, 3.24, 8.507], [10.012, 4.357, 8.877], [6.658, 9.756, 9.711], [6.643, 8.289, 7.614], [3.761, 6.788, 9.659], [8.098, 6.165, 16.804], [1.457, 2.506, 15.453], [7.672, 0.173, 7.406], [0.911, 8.878, 17.226], [0.144, 10.117, 7.613], [0.609, 8.67, 5.444], [5.844, 3.1, 6.743], [0.024, 8.908, 8.694], [0.727, 7.261, 6.245], [7.322, 1.73, 5.22], [9.597, 9.991, 12.837], [0.638, 6.696, 11.758], [2.609, 5.934, 10.43], [1.306, 0.767, 5.688], [0.179, 10.134, 5.983], [2.368, 8.923, 10.849], [0.671, 2.4, 7.661], [8.447, 9.72, 13.993], [3.73, 6.478, 6.512], [7.495, 7.1, 5.485], [4.718, 1.008, 9.806], [7.357, 3.101, 6.126], [7.182, 5.299, 17.913], [2.203, 6.742, 18.446], [7.242, 7.164, 22.352], [0.44, 3.532, 18.709], [7.274, 2.448, 18.268], [8.389, 1.915, 22.78], [4.796, 5.489, 19.064], [8.716, 3.666, 20.967], [7.534, 7.646, 17.277], [9.922, 8.875, 19.188], [3.139, 5.411, 22.778], [0.742, 3.662, 20.774], [0.703, 8.914, 22.733], [0.022, 0.081, 18.15], [2.806, 2.176, 16.919], [8.391, 8.913, 22.78], [5.776, 3.678, 18.544], [5.99, 3.667, 20.768], [4.342, 9.32, 13.167], [1.217, 9.445, 15.3], [3.307, 5.611, 17.335], [7.242, 3.665, 22.354], [3.145, 8.918, 22.777], [5.949, 8.916, 22.721], [4.581, 8.917, 21.247], [7.593, 5.832, 15.289], [9.833, 8.915, 21.258], [3.144, 1.915, 22.776], [8.456, 0.373, 17.815], [3.461, 3.665, 20.959], [3.156, 8.84, 14.899], [4.008, 0.725, 13.782], [2.178, 5.755, 15.744], [3.465, 7.165, 20.967], [8.876, 1.978, 14.802], [4.581, 1.917, 21.247], [7.245, 0.163, 22.353], [0.7, 1.916, 22.735], [9.832, 1.916, 21.259], [1.994, 3.663, 22.357], [6.493, 0.493, 18.643], [0.311, 7.824, 14.669], [8.714, 7.168, 20.962], [5.944, 5.416, 22.724], [1.994, 7.165, 22.358], [5.991, 7.163, 20.766], [0.744, 7.168, 20.773], [9.76, 1.898, 19.235], [3.464, 0.167, 20.96], [3.181, 0.232, 16.66], [2.9, 10.175, 11.695], [1.999, 0.164, 22.359], [4.678, 7.229, 17.01], [6.022, 7.153, 18.534], [4.927, 1.864, 19.082], [0.091, 0.577, 16.14], [10.13, 5.352, 19.15], [0.697, 5.419, 22.725], [9.753, 6.27, 16.777], [8.387, 5.417, 22.777], [4.578, 5.414, 21.249], [0.506, 5.844, 14.79], [5.948, 1.918, 22.721], [5.418, 9.097, 18.721], [1.519, 1.605, 18.299], [0.337, 7.207, 18.475], [5.889, 0.338, 16.773], [8.717, 0.165, 20.968], [0.743, 0.164, 20.778], [5.992, 0.164, 20.767], [4.549, 9.296, 16.422], [9.828, 5.418, 21.253], [7.198, 0.65, 15.053], [7.96, 3.874, 13.93], [8.884, 6.305, 13.046], [0.593, 10.347, 13.442], [4.778, 2.123, 13.809], [7.373, 4.246, 11.155], [2.338, 1.532, 12.532], [9.736, 2.938, 17.088], [3.936, 5.667, 12.587], [2.132, 4.014, 17.895], [8.715, 2.007, 18.008], [5.797, 9.205, 14.779], [3.626, 3.088, 13.405], [3.221, 4.501, 13.303], [4.443, 3.662, 17.019], [7.484, 7.71, 14.042], [6.266, 2.349, 14.182], [9.369, 8.617, 11.96]]}, "structure_after_r2SCAN": {"cell_angstrom": [10.5, 10.5, 28.0], "elements": "O O O O Si O Si O O O O O Si O O Si Si Si O Si Si O O O Si O Si O O Si O O O Si O O O O O Si Si O O Si O O O O O Si Si O O O O O O Si Si O Si O O O Si Si O O Si O O Si O O Hf Hf O O O O O O O O O Hf Hf O Hf O Hf Hf Hf Hf O O Hf O Hf O O O O O O O O Hf Hf O Hf Hf Hf O O O Hf O O O O O O Hf O Hf O O O O O O Hf Hf O O O Hf O O O O Hf Hf Tm Tm O O Be Be Tm O O O Be O O Be O Tm O O", "tags": "101100001101111010111001000011101101111100010001011101000000111001010010112112121122211212111222212212111212222211222221211211111212212111122212111111111111111111", "positions_angstrom": [[3.399, 8.48, 9.732], [8.443, 6.073, 7.761], [6.289, 4.911, 12.164], [5.557, 10.183, 11.966], [9.724, 2.888, 8.242], [2.887, 0.908, 7.947], [4.263, 3.494, 6.914], [10.034, 6.24, 5.751], [9.137, 0.824, 11.838], [8.339, 3.381, 11.775], [4.219, 4.968, 6.248], [0.86, 9.07, 10.081], [3.404, 1.841, 9.24], [4.978, 6.454, 10.415], [2.639, 7.872, 12.076], [7.697, 0.242, 5.772], [9.445, 7.124, 11.747], [8.454, 5.959, 6.128], [6.877, 1.655, 10.754], [2.101, 6.244, 11.908], [5.207, 6.099, 11.973], [3.634, 6.554, 8.109], [2.22, 6.694, 5.945], [9.729, 4.156, 14.598], [1.938, 1.7, 6.86], [7.77, 4.581, 5.537], [6.352, 8.117, 6.031], [4.83, 7.526, 5.887], [7.439, 4.629, 9.659], [5.896, 0.384, 10.564], [9.171, 6.478, 10.313], [3.028, 2.708, 6.158], [8.928, 8.856, 8.951], [8.755, 5.376, 9.166], [8.655, 2.882, 7.055], [9.23, 1.996, 9.526], [5.561, 7.444, 12.815], [1.572, 4.918, 12.817], [2.441, 2.133, 10.497], [8.446, 1.968, 10.939], [7.491, 9.409, 8.415], [9.236, 10.458, 5.328], [0.541, 7.594, 7.846], [9.899, 2.539, 15.323], [6.641, 9.567, 5.299], [3.904, 3.24, 8.507], [10.012, 4.357, 8.877], [6.666, 9.76, 9.724], [6.643, 8.289, 7.614], [3.625, 6.863, 9.628], [7.493, 6.168, 16.617], [1.067, 2.456, 15.235], [7.672, 0.173, 7.406], [0.465, 9.0, 17.227], [0.144, 10.117, 7.613], [0.609, 8.67, 5.444], [5.844, 3.1, 6.743], [0.024, 8.908, 8.694], [0.727, 7.261, 6.245], [7.322, 1.73, 5.22], [9.375, 10.043, 12.796], [0.493, 6.822, 12.148], [2.347, 6.078, 10.305], [1.306, 0.767, 5.688], [0.179, 10.134, 5.983], [2.3, 8.954, 10.805], [0.671, 2.4, 7.661], [8.219, 9.729, 13.929], [3.73, 6.478, 6.512], [7.495, 7.1, 5.485], [4.647, 0.96, 9.771], [7.357, 3.101, 6.126], [6.57, 5.396, 17.772], [1.493, 6.655, 18.084], [6.494, 7.248, 22.05], [-0.165, 3.624, 18.407], [6.676, 2.568, 18.069], [7.642, 1.999, 22.478], [4.134, 5.564, 18.786], [7.968, 3.75, 20.665], [6.805, 7.668, 16.82], [9.124, 8.965, 18.892], [2.392, 5.495, 22.475], [-0.006, 3.746, 20.472], [-0.045, 8.998, 22.43], [-0.546, 0.158, 17.954], [2.337, 2.166, 16.812], [7.643, 8.997, 22.478], [5.15, 3.781, 18.282], [5.243, 3.751, 20.465], [4.163, 9.339, 13.085], [0.905, 9.507, 15.266], [2.698, 5.633, 16.98], [6.494, 3.748, 22.051], [2.398, 9.002, 22.474], [5.202, 9.0, 22.419], [3.834, 9.001, 20.944], [7.094, 5.686, 15.121], [9.086, 8.999, 20.956], [2.397, 1.999, 22.474], [7.8, 0.528, 17.352], [2.713, 3.748, 20.657], [2.826, 8.858, 14.705], [3.813, 0.71, 13.769], [1.85, 5.74, 15.255], [2.718, 7.249, 20.665], [8.623, 1.989, 14.465], [3.833, 2.001, 20.944], [6.497, 0.247, 22.051], [-0.047, 2.0, 22.432], [9.085, 2.0, 20.957], [1.247, 3.747, 22.055], [5.869, 0.629, 18.373], [0.032, 7.835, 14.73], [7.966, 7.252, 20.66], [5.197, 5.499, 22.422], [1.247, 7.248, 22.055], [5.244, 7.247, 20.463], [-0.004, 7.251, 20.471], [9.1, 1.983, 18.932], [2.717, 0.251, 20.658], [2.549, 0.176, 16.464], [2.752, 10.211, 11.666], [1.252, 0.248, 22.056], [4.026, 7.307, 16.791], [5.375, 7.202, 18.246], [4.215, 1.963, 18.759], [-0.377, 0.597, 16.007], [9.456, 5.396, 18.895], [-0.05, 5.503, 22.423], [9.085, 6.446, 16.664], [7.64, 5.501, 22.474], [3.831, 5.498, 20.946], [0.186, 5.897, 14.226], [5.201, 2.001, 22.418], [4.888, 9.19, 18.388], [0.962, 1.681, 18.154], [-0.321, 7.3, 18.219], [5.239, 0.564, 16.551], [7.97, 0.248, 20.665], [-0.004, 0.248, 20.475], [5.245, 0.248, 20.465], [4.091, 9.38, 16.222], [9.081, 5.502, 20.95], [6.996, 0.645, 15.101], [7.586, 3.863, 13.819], [8.672, 6.442, 13.02], [0.371, 10.352, 13.407], [4.567, 2.098, 13.845], [7.236, 4.293, 11.076], [2.144, 1.573, 12.508], [9.188, 3.011, 16.781], [3.721, 5.646, 12.536], [1.525, 4.031, 17.546], [8.108, 2.109, 17.695], [5.537, 9.25, 14.733], [3.459, 3.066, 13.401], [3.0, 4.438, 13.212], [3.884, 3.741, 16.739], [7.178, 7.759, 14.154], [6.031, 2.356, 14.232], [9.219, 8.716, 11.845]]}, "notes_on_the_results": {"known_limit": "Where our DFT code holds a lanthanide's 4f shell in the core, it uses pslibrary's PAW files with an added f projector. That projector was set by agreement with VASP, so a repeat in VASP isn't wholly independent. "}, "run_times": ["melt and quench of 2 cells with the learned potential PET-MAD, 64 runs (162 atoms): 2,083 to 5,245 s each on 4 vCPUs (AMD EPYC, Intel Xeon).", "r²SCAN relaxation in our DFT code, 128 runs (162 atoms): 116 to 1,040 s each on 16 vCPUs (AMD EPYC, Intel Xeon).", "HSE06 single point in our DFT code, 4 runs (162 atoms): 441 to 1,067 s each on 16 vCPUs (AMD EPYC, Intel Xeon)."]}